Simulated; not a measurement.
{"formula": "La4Ti3O12", "space_group": "R-3", "property": "spin–orbit splittings at the band edges", "method": {"name": "r²SCAN with spin–orbit coupling", "program": "dft", "known_error": "In our tests on 11 semiconductors with no atom heavier than tellurium, r²SCAN's split-off energies were typically 5% under the measured ones (in Carrier and Wei, arXiv:cond-mat/0403409), while its gaps are usually too narrow, and its spin splittings have had only one test against measurement (Sakano et al., arXiv:1205.3005)."}, "notes": ["The bands, and so the gap, were made self-consistent with spin–orbit coupling, with no atom moved.", "The crystal has an inversion, which with time reversal keeps every level twofold, so no band's spins are split.", "The remaining notes are on the crystal's structure and ground state.", "In a wide-gap oxide of Ti, V, Nb, Ta, Mo or W, the gap in r²SCAN is typically 0 to 15% below the measured edge of absorption, by our tests."], "structure": {"cell": {"a": 5.562, "c": 26.213}, "sites": [["La", "6c", 0, 0, 0.134], ["La", "6c", 0, 0, 0.2877], ["Ti", "3a", 0, 0, 0], ["Ti", "6c", 0, 0, 0.4245], ["O", "18f", -0.0011, 0.4408, 0.2921], ["O", "18f", 0.0056, 0.5697, 0.8778]], "relaxed_in": "r²SCAN", "starting_structure": "a measured one from the Crystallography Open Database"}, "values": {"r²SCAN_gap_without_the_coupling_eV": 3.44, "r²SCAN_gap_with_the_coupling_eV": 3.42, "valence_top_at": "Γ", "conduction_bottom_at": "Γ", "valence_split_off_energy_eV": 0.11, "valence_spin_splitting_meV": 0, "valence_spin_splitting_coefficient_α_eV_Å": 0, "conduction_spin_splitting_meV": 0, "conduction_spin_splitting_coefficient_α_eV_Å": 0}, "measured": ["Measured: band gap 3.95 eV (powder, diffuse reflectance onset).", "Measured: optical gap 3.9 eV (at an unstated temperature, from a diffuse-reflectance Tauc plot, on a powder)."], "ground_state": {"method": "r²SCAN", "program": "dft", "energy_above_hull_meV_per_atom": 9, "magnetic_order": "none"}, "notes_on_the_results": {"notes": ["Without the coupling, the valence edge at Γ has three levels within 160 meV. With it, the second pair of levels there lies 135 meV lower than the first, and the third 218 meV lower. That fits one threefold level which the crystal field has split, with a split-off energy of 106 meV, though the levels' orbitals weren't examined.", "Without the coupling, the conduction edge at Γ has three levels within 54 meV. With it, the second pair of levels there lies 19 meV higher than the first, and the third 68 meV higher. The closest fit to one threefold level has a split-off energy of 26 meV. That doesn't count as a value, since they may be unrelated f levels of La."]}, "run_times": {"this_property": ["r²SCAN+SOC single point with band energies (19 atoms, 49 k-points, with a search for the band edges): 2.5 min on 16 vCPUs (AMD EPYC)."]}}